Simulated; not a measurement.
{"series": "H that leaves one passivated site, to end on a nearby anion (at H141, a dangling bond on Si, backed by three O) in a stack of SiO₂ on Si(001) (model 2), by the charge", "what_changes": "the charge", "about": "These values are gathered from the members' own records, and the series may have further members that aren't given here. A pair of members is compared in the methods that have both. The methods disagree on it if two put it in opposite orders, each by more than any stated margin, and it's otherwise too close to tell if one is within that margin. Signs are counted likewise. A percentage is null where the mean size is within the margin. Agreement between methods doesn't show that they're right.", "quantities": [{"quantity": "the reverse barrier, in eV", "methods_and_checks": [{"for": ["no added charge"], "about": "Plane-wave PAW DFT, with waves that fade out about a cutoff of 510 eV and end at 561, the one k-point (¼, ¼, ¼) and 0.01 eV of Gaussian smearing. A learned potential proposed each route, and r²SCAN and HSE06 each relaxed its ends and its elastic band, unless a member's note says otherwise. The other hybrids are single points on HSE06's path, and the other functionals on r²SCAN's. Each member has its own lowest route, so the partner atoms can differ, as well as what the series changes. A route has a start and an end. Each is this route's own local minimum, with the reactants or the products side by side, and their lowest form can lie well under it. Against 10 measured activation energies of H₂'s reaction with dangling bonds and of the H's loss, with zero-point terms, HSE06 was 0.35 eV off on average (16% of their size). That missed our marks, but beat predicting no change between like cases. The others' mean misses were: HISS 0.36 eV (17%), r²SCAN 0.39 eV (18%). At the Si and Ge of a channel, its barriers counted from H₂ in the gas were on average 0.33 eV too low (21%), and its energies to free an H atom 0.48 eV too high (18%). Some of the measured barriers count from H₂ dissolved in the oxide, which could move that first error by 0.1 eV (6%) either way. Those are all in Si, SiGe, SiC or SiO₂, and no other material's, passivant's or step's energy was checked."}, {"for": ["+1"], "about": "Plane-wave PAW DFT, with waves that fade out about a cutoff of 510 eV and end at 561, the one k-point (¼, ¼, ¼) and 0.01 eV of Gaussian smearing. A learned potential proposed each route, and r²SCAN and HSE06 each relaxed its ends and its elastic band, unless a member's note says otherwise. The other hybrids are single points on HSE06's path, and the other functionals on r²SCAN's. Each member has its own lowest route, so the partner atoms can differ, as well as what the series changes. A route has a start and an end. Each is this route's own local minimum, with the reactants or the products side by side, and their lowest form can lie well under it. Against 10 measured activation energies of H₂'s reaction with dangling bonds and of the H's loss, with zero-point terms, HSE06 was 0.35 eV off on average (16% of their size). That missed our marks, but beat predicting no change between like cases. The others' mean misses were: HISS 0.36 eV (17%), r²SCAN 0.39 eV (18%). At the Si and Ge of a channel, its barriers counted from H₂ in the gas were on average 0.33 eV too low (21%), and its energies to free an H atom 0.48 eV too high (18%). Some of the measured barriers count from H₂ dissolved in the oxide, which could move that first error by 0.1 eV (6%) either way. Those are all in Si, SiGe, SiC or SiO₂, and no other material's, passivant's or step's energy was checked. For SiO₂ on Si(001) (model 2), the HSE06 barrier for holes from Si into amorphous SiO₂, as a mean over its interfaces, is 0.73 eV (16%) under the median of 4 laboratories' measurements. For SiO₂ on Si(001) (model 2), the HSE06 barrier for electrons from the valence edge of Si into amorphous SiO₂, as a mean over its interfaces, is 0.51 eV (12%) under the median of 2 laboratories' measurements. "}], "members": [{"member": "no added charge", "note": "It breaks Si140–H258. It forms O244–H258. In r²SCAN another route's end, with the products placed otherwise, lies 0.22 eV under this one's, so the barrier from there is that much higher.", "HSE06": 0.9, "HISS": 0.97, "r²SCAN": 0.77, "RPBE": 0.81}, {"member": "+1", "note": "It breaks Si140–H258. It forms O204–H258. In r²SCAN another route's end, with the products placed otherwise, lies 0.38 eV under this one's, so the barrier from there is that much higher.", "HSE06": 0.66, "HISS": 0.99, "r²SCAN": 0.42}], "agreement": {"margin": 0.05, "all methods": {"on_each_member's_sign": {"agree": 2, "disagree": 0}, "on_each_pair's_order": {"agree": 0, "disagree": 0, "too_close_to_tell": 1}}, "HISS against HSE06": {"on_each_member's_sign": {"agree": 2, "disagree": 0}, "on_each_pair's_order": {"agree": 0, "disagree": 0, "too_close_to_tell": 1}, "mean_difference": 0.2, "mean_absolute_difference_as_percent_of_the_mean_size": 25.6, "mean_absolute_difference_in_changes_between_members_as_percent_of_their_mean_size": 108.3}, "r²SCAN against HSE06": {"on_each_member's_sign": {"agree": 2, "disagree": 0}, "on_each_pair's_order": {"agree": 1, "disagree": 0}, "mean_difference": -0.185, "mean_absolute_difference_as_percent_of_the_mean_size": 23.7, "mean_absolute_difference_in_changes_between_members_as_percent_of_their_mean_size": 45.8}}}, {"quantity": "the top's height over the separated reactants, with the site neutral, any molecule in the gas and any carrier at the band edge of Si, in eV", "methods_and_checks": [{"for": ["no added charge"], "about": "Plane-wave PAW DFT, with waves that fade out about a cutoff of 510 eV and end at 561, the one k-point (¼, ¼, ¼) and 0.01 eV of Gaussian smearing. A learned potential proposed each route, and r²SCAN and HSE06 each relaxed its ends and its elastic band, unless a member's note says otherwise. The other hybrids are single points on HSE06's path, and the other functionals on r²SCAN's. Each member has its own lowest route, so the partner atoms can differ, as well as what the series changes. A route has a start and an end. Each is this route's own local minimum, with the reactants or the products side by side, and their lowest form can lie well under it. Against 10 measured activation energies of H₂'s reaction with dangling bonds and of the H's loss, with zero-point terms, HSE06 was 0.35 eV off on average (16% of their size). That missed our marks, but beat predicting no change between like cases. The others' mean misses were: HISS 0.36 eV (17%), r²SCAN 0.39 eV (18%). At the Si and Ge of a channel, its barriers counted from H₂ in the gas were on average 0.33 eV too low (21%), and its energies to free an H atom 0.48 eV too high (18%). Some of the measured barriers count from H₂ dissolved in the oxide, which could move that first error by 0.1 eV (6%) either way. Those are all in Si, SiGe, SiC or SiO₂, and no other material's, passivant's or step's energy was checked."}, {"for": ["+1"], "about": "Plane-wave PAW DFT, with waves that fade out about a cutoff of 510 eV and end at 561, the one k-point (¼, ¼, ¼) and 0.01 eV of Gaussian smearing. A learned potential proposed each route, and r²SCAN and HSE06 each relaxed its ends and its elastic band, unless a member's note says otherwise. The other hybrids are single points on HSE06's path, and the other functionals on r²SCAN's. Each member has its own lowest route, so the partner atoms can differ, as well as what the series changes. A route has a start and an end. Each is this route's own local minimum, with the reactants or the products side by side, and their lowest form can lie well under it. Against 10 measured activation energies of H₂'s reaction with dangling bonds and of the H's loss, with zero-point terms, HSE06 was 0.35 eV off on average (16% of their size). That missed our marks, but beat predicting no change between like cases. The others' mean misses were: HISS 0.36 eV (17%), r²SCAN 0.39 eV (18%). At the Si and Ge of a channel, its barriers counted from H₂ in the gas were on average 0.33 eV too low (21%), and its energies to free an H atom 0.48 eV too high (18%). Some of the measured barriers count from H₂ dissolved in the oxide, which could move that first error by 0.1 eV (6%) either way. Those are all in Si, SiGe, SiC or SiO₂, and no other material's, passivant's or step's energy was checked. For SiO₂ on Si(001) (model 2), the HSE06 barrier for holes from Si into amorphous SiO₂, as a mean over its interfaces, is 0.73 eV (16%) under the median of 4 laboratories' measurements. For SiO₂ on Si(001) (model 2), the HSE06 barrier for electrons from the valence edge of Si into amorphous SiO₂, as a mean over its interfaces, is 0.51 eV (12%) under the median of 2 laboratories' measurements. "}], "members": [{"member": "no added charge", "note": "It breaks Si140–H258. It forms O244–H258. In r²SCAN another route's end, with the products placed otherwise, lies 0.22 eV under this one's, so the barrier from there is that much higher.", "HSE06": 3.62, "HISS": 3.93, "r²SCAN": 3.59, "RPBE": 3.34}, {"member": "+1", "note": "It breaks Si140–H258. It forms O204–H258. In r²SCAN another route's end, with the products placed otherwise, lies 0.38 eV under this one's, so the barrier from there is that much higher.", "HSE06": 3.67, "HISS": 3.95, "r²SCAN": 3.7}], "agreement": {"margin": 0.05, "all methods": {"on_each_member's_sign": {"agree": 2, "disagree": 0}, "on_each_pair's_order": {"agree": 0, "disagree": 0, "too_close_to_tell": 1}}, "HISS against HSE06": {"on_each_member's_sign": {"agree": 2, "disagree": 0}, "on_each_pair's_order": {"agree": 0, "disagree": 0, "too_close_to_tell": 1}, "mean_difference": 0.295, "mean_absolute_difference_as_percent_of_the_mean_size": 8.1, "mean_absolute_difference_in_changes_between_members_as_percent_of_their_mean_size": null}, "r²SCAN against HSE06": {"on_each_member's_sign": {"agree": 2, "disagree": 0}, "on_each_pair's_order": {"agree": 0, "disagree": 0, "too_close_to_tell": 1}, "mean_difference": 0.0, "mean_absolute_difference_as_percent_of_the_mean_size": 0.8, "mean_absolute_difference_in_changes_between_members_as_percent_of_their_mean_size": null}}}]}